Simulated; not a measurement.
{"material": "amorphous Ba₂La₂O₅ on 4H-SiC", "family": "amorphous insulators on GaN and silicon carbide", "design": {"channel": "4H-SiC", "host": "Ba", "guest": "La", "share": 0.5, "nitrogen": 0}, "what": "one cell of amorphous Ba₂La₂O₅", "formula": "Ba20La20O50", "method": "Quenched from the melt with the learned potential PET-MAD, which also gave the vibrations, and relaxed with its cell in r²SCAN (our DFT code). The gap with vibrations is from one snapshot, so its difference from the gap at rest is noisy. A gap is at Γ. It passes over one filled level for every 20 anions, and up to as many empty ones that are spread over fewer than ten atoms. The optical permittivity is from r²SCAN in VASP.", "check_against_measurements": {"summary": "Barriers for holes were compared with 18 photoemission values from three groups, mostly of simple oxides on GaN. A change of insulator within one group's values was 0.63 eV off, against 1.03 eV for predicting no change, but among the metal oxides alone it was hardly better than predicting no change. Barriers for electrons failed the same check (1.6 eV off, no better than no change), and oxynitrides, the interface's own dipole and the other properties are unchecked.", "properties": {"barrier for holes": {"bar": "missed, with an error in a change of 0.63 eV, where 0.5 was allowed and predicting no change gives 1.03", "least_change_taken_as_resolved": "0.65 eV"}}, "failed": {"barrier for electrons": "an error in a change of 1.63 eV, against a bar of 0.50 and 1.60 for predicting no change"}}, "known_limit": "Against 12 measured cases on GaN and SiC, ten of this method's conduction edges were within about 0.8 eV, as often high as low. MgO's was about 3 eV too low, and that of an oxide of Al and Ti 1.5 eV too high. So a change in the barrier for electrons between insulators was no better than predicting none.", "caveats": ["By our own rule, a cell is partly crystallised if its cations' strongest Bragg peak is over half a perfect crystal's. Glassy ones have 0.15 to 0.4 of it, and some lie between.", "The hybrid's gaps of these glasses can miss those of real films by about 2 eV either way. Silica's is 9.9 eV against a measured 8.9 (Afanas'ev and Stesmans, 2000), and MgO's barriers on GaN are 2.3 eV for holes and 0.1 for electrons, against a measured 1.2 and 2.8 (Supardan and colleagues, 2019)."], "quench_ps": 13.8, "partly_crystallised": false, "density_g_cm3": 5.387, "optical_permittivity_zz": 3.761, "gap_ev": {"r2scan": 2.893, "hse06": 3.812, "dielectric_dependent_pbe0": 4.672, "dielectric_dependent_pbe0_with_vibrations": 4.329}, "cations": {"Ba": {"anions_around": 5.05, "median_bond_angstrom": 2.674}, "La": {"anions_around": 5.5, "median_bond_angstrom": 2.414}}, "largest_force_left_ev_angstrom": 0.036, "structure_from_learned_potential": {"lattice_angstrom": [[12.618, 0.0, 0.0], [0.0, 12.618, 0.0], [0.0, 0.0, 12.618]], "sites_fractional": [["La", 0.4408, 0.9077, 0.1127], ["Ba", 0.2373, 0.2847, 0.5439], ["La", 0.9543, 0.8671, 0.7504], ["O", 0.0755, 0.3579, 0.4663], ["La", 0.136, 0.7976, 0.205], ["La", 0.436, 0.1639, 0.0204], ["O", 0.4269, 0.0808, 0.1853], ["O", 0.6939, 0.4629, 0.8793], ["Ba", 0.783, 0.3704, 0.1128], ["La", 0.7675, 0.9857, 0.5631], ["Ba", 0.4718, 0.0012, 0.5312], ["Ba", 0.6687, 0.407, 0.6933], ["O", 0.4566, 0.4162, 0.7111], ["O", 0.8385, 0.2129, 0.2504], ["La", 0.2057, 0.5136, 0.3632], ["Ba", 0.8709, 0.9016, 0.0199], ["O", 0.5692, 0.7023, 0.7868], ["Ba", 0.9499, 0.5839, 0.2246], ["O", 0.8816, 0.534, 0.0379], ["O", 0.0865, 0.6805, 0.0642], ["O", 0.652, 0.1108, 0.5026], ["O", 0.2547, 0.8953, 0.1067], ["Ba", 0.9295, 0.4836, 0.516], ["La", 0.549, 0.4007, 0.9621], ["O", 0.2869, 0.1206, 0.912], ["La", 0.4576, 0.6301, 0.1357], ["Ba", 0.7112, 0.6396, 0.9499], ["O", 0.542, 0.2346, 0.8749], ["O", 0.0575, 0.6189, 0.4089], ["La", 0.7549, 0.2411, 0.429], ["O", 0.3362, 0.3612, 0.3617], ["Ba", 0.6865, 0.1003, 0.1515], ["Ba", 0.6882, 0.087, 0.8396], ["O", 0.0644, 0.8499, 0.6093], ["Ba", 0.2257, 0.4574, 0.0743], ["O", 0.0902, 0.4262, 0.2259], ["O", 0.8503, 0.4307, 0.3338], ["Ba", 0.1644, 0.9907, 0.4804], ["O", 0.1733, 0.6301, 0.8469], ["O", 0.6572, 0.5557, 0.5495], ["O", 0.8246, 0.8966, 0.4136], ["O", 0.5331, 0.9957, 0.9727], ["La", 0.0059, 0.2892, 0.3071], ["La", 0.952, 0.7706, 0.4658], ["O", 0.3179, 0.1312, 0.4492], ["O", 0.1224, 0.1523, 0.2532], ["O", 0.3072, 0.5778, 0.5043], ["O", 0.0628, 0.8649, 0.3554], ["O", 0.405, 0.5152, 0.9905], ["La", 0.6618, 0.7369, 0.6284], ["O", 0.8085, 0.6729, 0.3497], ["La", 0.6884, 0.5312, 0.3707], ["Ba", 0.2206, 0.7255, 0.6259], ["O", 0.8952, 0.1195, 0.478], ["O", 0.5186, 0.7876, 0.2235], ["O", 0.3151, 0.8258, 0.7868], ["O", 0.5906, 0.815, 0.4751], ["O", 0.4157, 0.7634, 0.9929], ["O", 0.5123, 0.5557, 0.3165], ["Ba", 0.9299, 0.0152, 0.2904], ["La", 0.6937, 0.8156, 0.3127], ["O", 0.8206, 0.3304, 0.5829], ["O", 0.5862, 0.2818, 0.1034], ["La", 0.0008, 0.6028, 0.924], ["Ba", 0.9644, 0.1901, 0.6446], ["Ba", 0.3946, 0.2264, 0.7542], ["Ba", 0.4157, 0.7336, 0.403], ["O", 0.6316, 0.9157, 0.6965], ["Ba", 0.4615, 0.4554, 0.5109], ["O", 0.76, 0.9151, 0.1825], ["O", 0.4159, 0.0282, 0.7244], ["O", 0.2852, 0.6082, 0.2163], ["La", 0.2357, 0.0079, 0.7676], ["O", 0.8895, 0.7336, 0.8771], ["O", 0.6109, 0.3546, 0.3709], ["La", 0.2258, 0.7796, 0.9425], ["O", 0.3506, 0.3006, 0.1242], ["O", 0.8391, 0.7876, 0.6215], ["La", 0.4929, 0.3804, 0.2373], ["O", 0.6089, 0.5105, 0.1127], ["Ba", 0.396, 0.5919, 0.8067], ["O", 0.1066, 0.9176, 0.8741], ["Ba", 0.1369, 0.0588, 0.0526], ["O", 0.1662, 0.1343, 0.6553], ["O", 0.7969, 0.0846, 0.9959], ["La", 0.3022, 0.1872, 0.2808], ["O", 0.8679, 0.0259, 0.7197], ["O", 0.3108, 0.8647, 0.5131], ["La", 0.4928, 0.8792, 0.8197], ["O", 0.0264, 0.9173, 0.1336]]}, "structure_after_r2scan": {"lattice_angstrom": [[11.964, 0.112, 0.357], [0.112, 12.645, -0.569], [0.357, -0.569, 12.924]], "sites_fractional": [["La", 0.4586, 0.8925, 0.0938], ["Ba", 0.2488, 0.2993, 0.5571], ["La", 0.9125, 0.8653, 0.7357], ["O", 0.0651, 0.3496, 0.4994], ["La", 0.1475, 0.7771, 0.1862], ["La", 0.4472, 0.1667, 0.0142], ["O", 0.4315, 0.0744, 0.1692], ["O", 0.7254, 0.5055, 0.8733], ["Ba", 0.8431, 0.2931, 0.0972], ["La", 0.7722, 0.0142, 0.5584], ["Ba", 0.4579, 0.0173, 0.5272], ["Ba", 0.6479, 0.4422, 0.7], ["O", 0.4258, 0.4178, 0.6975], ["O", 0.8452, 0.1985, 0.2685], ["La", 0.2165, 0.5197, 0.3561], ["Ba", 0.8638, 0.9158, 0.0208], ["O", 0.5483, 0.687, 0.7384], ["Ba", 0.9553, 0.551, 0.2143], ["O", 0.9832, 0.4353, 0.0197], ["O", 0.0526, 0.6665, 0.0647], ["O", 0.645, 0.1206, 0.4968], ["O", 0.2701, 0.8652, 0.0763], ["Ba", 0.91, 0.5055, 0.5328], ["La", 0.6034, 0.4133, 0.9797], ["O", 0.2855, 0.129, 0.913], ["La", 0.4633, 0.6255, 0.1445], ["Ba", 0.6894, 0.7, 0.8859], ["O", 0.5611, 0.2578, 0.8735], ["O", 0.0454, 0.6047, 0.392], ["La", 0.7471, 0.2588, 0.4377], ["O", 0.3308, 0.3588, 0.3716], ["Ba", 0.6622, 0.1112, 0.1937], ["Ba", 0.7058, 0.0955, 0.8564], ["O", 0.0358, 0.8592, 0.5959], ["Ba", 0.2099, 0.429, 0.0681], ["O", 0.1048, 0.4051, 0.241], ["O", 0.8523, 0.4217, 0.3526], ["Ba", 0.1416, 0.0041, 0.4925], ["O", 0.1555, 0.6259, 0.8436], ["O", 0.6636, 0.5525, 0.5228], ["O", 0.8227, 0.8948, 0.4201], ["O", 0.5413, 0.9881, 0.9562], ["La", 0.0119, 0.2873, 0.337], ["La", 0.957, 0.7646, 0.4502], ["O", 0.3105, 0.1285, 0.4464], ["O", 0.122, 0.1362, 0.2613], ["O", 0.2903, 0.6055, 0.5066], ["O", 0.0854, 0.8565, 0.3434], ["O", 0.426, 0.4898, 0.0034], ["La", 0.6643, 0.7317, 0.5973], ["O", 0.7988, 0.6735, 0.3263], ["La", 0.6866, 0.5245, 0.3393], ["Ba", 0.2019, 0.7377, 0.646], ["O", 0.9014, 0.1269, 0.483], ["O", 0.4997, 0.7956, 0.235], ["O", 0.3052, 0.8343, 0.8154], ["O", 0.5745, 0.8306, 0.4764], ["O", 0.507, 0.7291, 0.9989], ["O", 0.4797, 0.5603, 0.3232], ["Ba", 0.9367, 0.0077, 0.2886], ["La", 0.6842, 0.8201, 0.3129], ["O", 0.8009, 0.3423, 0.5954], ["O", 0.5954, 0.272, 0.0977], ["La", 0.9841, 0.5763, 0.9219], ["Ba", 0.9609, 0.2217, 0.6524], ["Ba", 0.3986, 0.2393, 0.7664], ["Ba", 0.3865, 0.7567, 0.4096], ["O", 0.6953, 0.8809, 0.7324], ["Ba", 0.4557, 0.4797, 0.511], ["O", 0.7461, 0.9277, 0.1916], ["O", 0.4381, 0.0308, 0.7259], ["O", 0.2671, 0.6156, 0.208], ["La", 0.2303, 0.0168, 0.7649], ["O", 0.9076, 0.7474, 0.8807], ["O", 0.6016, 0.3449, 0.3559], ["La", 0.1485, 0.7989, 0.9289], ["O", 0.3418, 0.2846, 0.1323], ["O", 0.8555, 0.715, 0.61], ["La", 0.4843, 0.379, 0.2319], ["O", 0.6251, 0.5026, 0.1481], ["Ba", 0.383, 0.5939, 0.8365], ["O", 0.0737, 0.931, 0.8464], ["Ba", 0.1604, 0.0582, 0.068], ["O", 0.1776, 0.151, 0.6683], ["O", 0.8099, 0.1139, 0.02], ["La", 0.3045, 0.1825, 0.286], ["O", 0.8621, 0.0544, 0.7118], ["O", 0.2915, 0.8909, 0.5629], ["La", 0.4947, 0.8856, 0.8023], ["O", 0.0376, 0.9088, 0.1068]]}, "run_times": ["r²SCAN and HSE06 on the channel's crystal in our DFT code (8 atoms): 8 s on 16 vCPUs (Intel Xeon).", "melt, quench and vibrations of the glass with PET-MAD, 6 runs (90 atoms): 2,168 to 2,321 s each on 4 vCPUs (AMD EPYC).", "r²SCAN relaxation of the glass in our DFT code, 6 runs (90 atoms): 273 to 904 s each on 16 vCPUs (AMD EPYC, Intel Xeon).", "levels of the glass in our DFT code, once with HSE06 and twice with dielectric-dependent PBE0, 6 runs (90 atoms): 292 to 607 s each on 16 vCPUs (AMD EPYC, Intel Xeon).", "melt and quench of the insulator on the channel with PET-MAD, 10 runs (261 atoms): 976 to 1,851 s each on 16 vCPUs (AMD EPYC).", "r²SCAN relaxation of the stack in our DFT code, 10 runs (357 atoms): 271 to 457 s each on 16 vCPUs (AMD EPYC, Intel Xeon)."]}